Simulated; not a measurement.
{"material": "amorphous In₂O₃", "defect": "C in place of O", "method": "These results are calculated by density functional theory, in the hybrid HSE06 unless a key names another functional. The film is modelled by 6 periodic cells, with no surface, which were chosen from 8 for a low energy and a wide gap. First the learned potential PET-MAD-S 1.6 quenched them from the melt at about 60 K/ps, with springs to keep hot anions from pairing. r²SCAN then aged each by keeping whichever of over 100 local disturbances lowered it, and r²SCAN+rVV10 relaxed it to zero stress. Plain r²SCAN then relaxed its atoms once more. Each site is a random O atom of a cell. The film only relaxes about the defect, and isn't melted or annealed with it, so an impurity that was there during growth may be bonded otherwise. Our plane-wave PAW DFT code relaxed each charge at fixed volume and spin, first in r²SCAN (500 eV) from distorted starts and from the neighbouring charges' structures, and then in HSE06 (450 eV) from the best of those, at the k-point (¼, ¼, ¼), with Γ too for the band edges. Spin–orbit coupling and zero-point motion are left out. Charged cells have Kumagai and Oba's correction, and vertical levels that of Gake et al., both in our own code, with the film's dielectric constants from perturbation theory in r²SCAN, at Γ in one to three of its cells.", "known_error": "In our tests, mostly on vacancies, H and main-group guests in oxides and nitrides, a site's thermodynamic level in HSE06 moved by 0.05 eV in VASP at the same structures (root mean square), by 0.2 in a cell four times as large, and by 0.2 with 60% more starts, which moved a mean of six sites by 0.1. Most hardly moved, and a few by 1 eV or more. Those starts moved HSE06's vertical levels by 0.4 eV, and formation energies in both HSE06 and r²SCAN by 0.2, apart from two sites in Si₃N₄. Where we compared them, HSE06's gaps of such cells lay from about 1.5 eV under measured ones (SiO₂ and AlN) to about 1 over (Nb₂O₅), so whether a level near an edge is in a real film's gap isn't settled.", "check_against_measurements": "In HSE06, eleven vertical levels in amorphous oxides were 0.9 eV from measured absorption, photoemission and detrapping energies (root mean square), which misses our bar of 0.6, though an absorption also has the attraction that these leave out. The error in a change was 1.2 eV, against 2.1 for predicting none. HSE06's thermodynamic levels in two silicate glasses failed against redox potentials in melts: under 80% of pairs were in order, and changes were worse than predicting none. A melt compensates each charge and these cells don't, and the errors follow the defect's charge, by about 1 eV for each unit.", "definitions": "A level is the Fermi level at which two relaxed charges are equal in energy, whatever barrier lies between them. A vertical level keeps the atoms of its first charge, and has no attraction between electron and hole. Each method's edges are its own highest filled and lowest empty levels of the same cell with nothing added. They can be tail states, and they and the film's own traps can lie on the miscoordinated atoms that a fast quench leaves. U is the level at which a charge gains an electron less that at which it loses one. It is given only at sites where every carrier is on or beside the defect, so its mean needn't be the difference of the mean levels. A carrier counts as spread if under about half of it lies in a sphere of 15 atoms' volume. So small a cell can't hold a shallow, hydrogen-like state. A state with no unpaired electron is spin-restricted. Each method has its own state of each charge, which is the lowest that it found, except that one with a spread carrier has to be 0.7 eV lower to count, and one with a carrier trapped elsewhere 0.5 eV. Charges that weren't tried can be lower, as the film itself can trap further carriers. A bond is any contact within 0.45 Å of the covalent radii's sum that no third atom bridges at over 80°. Formation energies have the Fermi level at the method's own valence edge, and exchange atoms with graphite and O₂ molecules. They leave out what the glass itself gained, where undoing the defect shows a gain. An atom's spin or share is that in its Voronoi cell.", "charges_tried": ["+2", "+1", "0", "−1", "−2"], "site": "4 of 6", "place_angstrom": [1.96, 9.29, 5.66], "bonds_of_the_O_that_was_there_in_r2scan": "In at 2.02, In at 2.08, In at 2.11 Å", "the_host_cells_atoms_by_number_of_bonds_in_r2scan": {"In": {"5": 16, "6": 25, "7": 1}, "O": {"3": 15, "4": 48}}, "structure_before_relaxing_made_from_the_r2scan_host": {"lattice_angstrom": [[11.065, -0.025, -0.082], [-0.024, 11.405, -0.085], [-0.082, -0.088, 11.053]], "positions_angstrom": {"In1": [8.84, 1.53, 5.08], "In2": [5.05, 3.74, 8.71], "In3": [10.46, 8.5, 9.75], "In4": [7.04, 4.01, 0.15], "In5": [0.55, 2.25, 2.66], "In6": [8.77, 4.31, 2.78], "In7": [9.03, 1.55, -0.04], "In8": [5.13, 9.48, 7.34], "In9": [0.95, 8.67, 1.76], "In10": [2.78, 7.56, 5.02], "In11": [10.3, 5.1, -0.12], "In12": [3.5, 0.3, 2.47], "In13": [4.04, 6.33, 2.35], "In14": [6.45, 11.08, 4.79], "In15": [0.79, 10.84, 4.86], "In16": [10.57, 0.5, 8.07], "In17": [8.68, 9.42, 6.64], "In18": [0.68, 5.56, 2.95], "In19": [6.05, 3.69, 5.42], "In20": [9.14, 5.66, 5.47], "In21": [1.12, 0.3, 11.08], "In22": [3.44, 1.23, 5.98], "In23": [7.94, 6.73, 8.48], "In24": [7.13, 9.77, 10.16], "In25": [9.36, 10.49, 2.14], "In26": [3.61, 3.4, 1.03], "In27": [8.83, 3.24, 8.22], "In28": [1.51, 9.59, 7.67], "In29": [0.26, 3.2, 5.63], "In30": [6.09, 9.17, 1.9], "In31": [4.16, 6.69, 7.74], "In32": [2.34, 1.89, 8.66], "In33": [6.37, 7.32, 4.93], "In34": [6.74, 1.19, 2.37], "In35": [3.03, 4.42, 5.59], "In36": [4.85, 0.81, 10.42], "In37": [8.91, 7.4, 1.44], "In38": [6.61, 1.07, 7.85], "In39": [2.28, 6.29, -0.33], "In40": [5.52, 6.6, 10.56], "In41": [0.46, 5.95, 7.73], "In42": [3.27, 9.35, 10.58], "O43": [2.46, 5.11, 1.43], "O44": [6.79, 9.26, 5.71], "O45": [5.92, 10.83, 8.83], "O46": [1.77, 0.32, 7.19], "O47": [2.2, 1.81, 1.49], "O48": [1.46, 8.16, 10.7], "O49": [3.85, 5.66, 9.51], "O50": [8.24, 0.14, 3.56], "O51": [5.25, 4.88, 1.05], "O52": [11.07, 9.81, 3.15], "O53": [3.38, 8.84, 8.47], "O54": [11.06, 6.64, 1.18], "O55": [1.44, 3.82, 3.94], "O56": [8.21, 5.45, 1.16], "O57": [10.47, 10.43, 6.42], "O58": [7.01, 3.02, 7.22], "O59": [8.24, 7.32, 6.39], "O60": [6.63, 5.13, 9.47], "O61": [3.58, 2.87, 10.08], "O62": [9.71, 6.15, 3.46], "O63": [7.8, 11.31, 0.62], "O64": [2.48, 11.9, 4.15], "O65": [3.86, 5.81, 4.33], "O66": [0.76, 5.15, 9.63], "O67": [1.99, 7.34, 3.07], "O68": [10.56, 0.79, 1.21], "O69": [7.02, 8.07, 0.27], "O70": [0.31, 10.41, 9.38], "O71": [11.19, 5.28, 5.73], "O72": [10.65, 3.9, 1.74], "O73": [10.04, 2.18, 6.87], "O74": [2.97, 0.06, 9.98], "O75": [0.15, 7.96, 7.95], "O76": [4.93, 11.21, 6.18], "O77": [8.68, 1.02, 8.98], "O78": [7.92, 2.69, 1.58], "O79": [5.33, 7.76, 3.17], "O80": [5.12, 10.16, 11.28], "O81": [4.01, 7.57, 0.57], "O82": [4.88, 1.68, 1.44], "O83": [0.49, 1.75, 9.63], "O84": [9.27, 5.19, 7.66], "O85": [5.41, 10.93, 2.96], "O86": [4.22, 2.85, 4.88], "O87": [8.98, 3.46, 10.27], "O88": [7.91, 0.17, 6.43], "O89": [4.85, 4.81, 6.9], "O90": [4.44, 1.85, 7.85], "O91": [9.27, 6.75, 10.09], "O92": [8.03, 8.84, 2.69], "O93": [10.06, 9.13, 0.68], "O94": [2.37, 6.24, 6.73], "O95": [9.25, 3.55, 4.64], "O96": [10.9, 1.33, 4.36], "O97": [4.63, 7.86, 6.05], "O98": [5.95, 7.7, 8.6], "O99": [6.3, 2.27, 9.95], "O100": [6.77, 1.96, 4.41], "O101": [7.1, 5.35, 4.65], "O102": [8.53, 9.07, 8.74], "O103": [2.01, 3.03, 6.82], "O104": [2.29, 10.34, 1.26], "C105": [1.96, 9.29, 5.66]}}, "gap_in_hse06_ev": 2.11, "gap_in_r2scan_ev": 1.12, "levels": [{"charges": "+2/+1", "above_valence_edge_in_hse06_ev": null, "below_conduction_edge_in_hse06_ev": null, "notes_on_hse06": ["Here there is no value, as a carrier is spread over the cell at charge +1."]}, {"charges": "+1/0", "above_valence_edge_in_hse06_ev": null, "below_conduction_edge_in_hse06_ev": null, "notes_on_hse06": ["Here there is no value, as a carrier is spread over the cell at charge +1."]}, {"charges": "0/−1", "above_valence_edge_in_hse06_ev": 3.23, "below_conduction_edge_in_hse06_ev": -1.12, "above_valence_edge_in_r2scan_ev": 2.35, "notes_on_hse06": ["Here it lies above the conduction edge, so charge −1 is at best metastable."]}, {"charges": "−1/−2", "above_valence_edge_in_hse06_ev": 2.26, "below_conduction_edge_in_hse06_ev": -0.14, "above_valence_edge_in_r2scan_ev": 1.65, "notes_on_hse06": ["Here it lies above the conduction edge, so charge −2 is at best metastable."]}, {"charges": "+2/0", "above_valence_edge_in_hse06_ev": 2.91, "below_conduction_edge_in_hse06_ev": -0.8, "above_valence_edge_in_r2scan_ev": 2.08, "notes_on_hse06": ["Here it lies above the conduction edge, so charge 0 is at best metastable."]}, {"charges": "0/−2", "above_valence_edge_in_hse06_ev": 2.75, "below_conduction_edge_in_hse06_ev": -0.63, "above_valence_edge_in_r2scan_ev": 2.0, "notes_on_hse06": ["Here it lies above the conduction edge, so charge −2 is at best metastable."]}], "vertical_levels": [{"from_charge": "0", "to_charge": "+1", "above_valence_edge_in_hse06_ev": 1.08, "below_conduction_edge_in_hse06_ev": 1.03}, {"from_charge": "−1", "to_charge": "0", "above_valence_edge_in_hse06_ev": 1.01, "below_conduction_edge_in_hse06_ev": 1.1}, {"from_charge": "−2", "to_charge": "−1", "above_valence_edge_in_hse06_ev": 1.06, "below_conduction_edge_in_hse06_ev": 1.06}], "u_by_charge_in_hse06_ev": {"−1": -0.98}, "states_in_hse06": [{"charge": "+2", "unpaired_electrons": 0, "carriers": "on or beside the defect", "lowest_of_the_charges_tried_at_fermi_levels": "throughout the gap", "formation_energy_in_r2scan_ev": 2.19, "correction_included_in_hse06_ev": 0.44, "bonds_of_the_added_C": "O at 1.30, O at 1.31, In at 2.40 Å", "new_bonds_between_anions": ["O64–C105 at 1.30 Å", "O76–C105 at 1.31 Å"], "shortest_new_or_shortened_unbridged_contacts_between_the_films_cations": ["In10–In28 at 2.95 Å"], "other_minima": [{"uncorrected_energy_over_this_in_hse06_ev": -0.51, "unpaired_electrons": 0, "carriers": "some spread over the cell"}], "unpaired_electrons_tried_in_either_method": [0, 2], "starts": {"HSE06": 2, "r²SCAN": 11}, "largest_force_ev_per_angstrom": 0.025, "relaxed_positions_of_atoms_that_moved_over_0.15_angstrom": {"In2": [5.25, 3.64, 8.58], "In8": [5.15, 9.31, 7.42], "In10": [2.52, 8.17, 5.22], "In12": [3.63, 0.24, 2.25], "In13": [4.07, 6.28, 2.52], "In15": [0.54, 10.89, 4.97], "In17": [8.5, 9.46, 6.72], "In19": [5.85, 3.73, 5.22], "In22": [3.21, 1.39, 6.56], "In26": [3.78, 3.41, 1.06], "In27": [8.82, 3.4, 8.15], "In31": [4.02, 6.59, 7.75], "In32": [1.76, 3.23, 9.11], "In33": [6.26, 7.26, 5.02], "In34": [6.8, 1.14, 2.23], "In36": [4.68, 0.91, 10.12], "In38": [6.87, 1.09, 8.04], "In39": [2.21, 6.34, -0.13], "O43": [2.6, 5.04, 1.52], "O44": [6.58, 9.37, 5.79], "O46": [1.53, 0.19, 6.9], "O49": [3.67, 5.73, 9.57], "O54": [11.43, 6.53, 1.11], "O57": [10.24, 10.45, 6.44], "O59": [8.1, 7.39, 6.37], "O64": [2.81, 11.29, 4.23], "O65": [4.43, 5.15, 4.18], "O67": [2.09, 7.29, 3.32], "O74": [2.96, -0.11, 10.02], "O76": [4.22, 10.82, 5.81], "O82": [4.95, 1.63, 1.27], "O86": [4.0, 2.64, 5.19], "O88": [7.76, 0.25, 6.37], "O90": [4.7, 1.59, 7.98], "O93": [10.13, 9.02, 0.81], "O97": [4.5, 7.75, 6.06], "O100": [6.65, 1.98, 4.31], "O103": [1.87, 3.18, 7.03], "C105": [3.46, 10.34, 4.85]}}, {"charge": "+1", "unpaired_electrons": 1, "carriers": "some spread over the cell", "bonds_of_the_added_C": "O at 1.37, O at 1.37, In at 2.20 Å", "new_bonds_between_anions": ["O64–C105 at 1.37 Å", "O76–C105 at 1.37 Å"], "atoms_with_most_spin": [{"atom": "C105", "spin": 0.64}], "other_minima": [{"uncorrected_energy_over_this_in_hse06_ev": 1.03, "unpaired_electrons": 1, "carriers": "on or beside the defect"}], "unpaired_electrons_tried_in_either_method": [1, 3], "starts": {"HSE06": 2, "r²SCAN": 16}, "largest_force_ev_per_angstrom": 0.023, "relaxed_positions_of_atoms_that_moved_over_0.15_angstrom": {"In2": [5.2, 3.6, 8.58], "In8": [5.24, 9.3, 7.44], "In10": [3.16, 7.95, 4.85], "In13": [4.13, 6.1, 2.39], "In14": [6.22, 11.29, 4.86], "In15": [0.55, 10.92, 5.0], "In17": [8.52, 9.56, 6.7], "In19": [5.87, 3.75, 5.19], "In22": [3.23, 1.32, 6.57], "In25": [9.49, 10.6, 2.15], "In26": [3.77, 3.33, 1.0], "In27": [8.78, 3.49, 8.11], "In28": [1.69, 9.78, 8.14], "In30": [5.82, 9.01, 1.98], "In31": [4.08, 6.55, 7.69], "In32": [1.72, 3.27, 9.06], "In33": [6.55, 7.48, 4.78], "In34": [6.77, 1.07, 2.21], "In35": [2.99, 4.4, 5.44], "In36": [4.66, 0.8, 10.12], "In37": [8.7, 7.4, 1.71], "In38": [6.88, 1.1, 8.09], "In39": [2.2, 6.33, -0.2], "In41": [0.55, 6.22, 7.54], "In42": [3.35, 9.24, 10.7], "O43": [2.58, 4.97, 1.43], "O44": [6.61, 9.48, 5.8], "O46": [1.55, 0.13, 7.03], "O49": [3.7, 5.72, 9.52], "O54": [11.45, 6.51, 1.04], "O57": [10.22, 10.58, 6.41], "O59": [8.22, 7.49, 6.28], "O64": [2.64, 11.09, 4.32], "O65": [4.42, 4.99, 4.08], "O66": [0.8, 5.13, 9.44], "O67": [2.04, 7.25, 3.22], "O70": [0.17, 10.5, 9.51], "O74": [2.88, -0.26, 9.88], "O75": [0.32, 8.18, 7.99], "O76": [4.17, 10.71, 5.92], "O79": [4.89, 7.79, 3.39], "O82": [4.89, 1.54, 1.27], "O84": [9.25, 5.39, 7.54], "O86": [4.02, 2.51, 5.14], "O88": [7.73, 0.33, 6.38], "O89": [4.67, 4.66, 6.9], "O90": [4.7, 1.53, 7.99], "O92": [7.56, 8.45, 3.09], "O93": [9.98, 8.94, 0.93], "O94": [2.43, 6.38, 6.36], "O97": [4.84, 7.63, 6.1], "O100": [6.67, 1.99, 4.27], "O103": [1.9, 3.15, 6.97], "C105": [3.25, 10.14, 5.09]}}, {"charge": "0", "unpaired_electrons": 0, "carriers": "on or beside the defect", "formation_energy_in_r2scan_ev": 6.35, "bonds_of_the_added_C": "O at 1.47, In at 2.17, In at 2.17, In at 2.21 Å", "new_bonds_between_anions": ["O76–C105 at 1.47 Å"], "other_minima": [{"uncorrected_energy_over_this_in_hse06_ev": -0.42, "unpaired_electrons": 0, "carriers": "some spread over the cell"}], "unpaired_electrons_tried_in_either_method": [0, 2], "starts": {"HSE06": 2, "r²SCAN": 21}, "largest_force_ev_per_angstrom": 0.029, "relaxed_positions_of_atoms_that_moved_over_0.15_angstrom": {"In1": [8.76, 1.64, 5.0], "In2": [5.2, 3.59, 8.52], "In5": [0.85, 2.2, 2.77], "In6": [8.87, 4.18, 2.68], "In7": [9.35, 1.6, -0.1], "In8": [5.1, 9.42, 7.49], "In10": [2.98, 8.05, 4.97], "In13": [4.02, 6.21, 2.47], "In14": [6.39, 11.26, 4.72], "In16": [10.66, 0.62, 8.06], "In17": [8.59, 9.67, 6.73], "In18": [0.62, 5.58, 3.1], "In19": [5.88, 3.83, 5.22], "In20": [9.03, 5.91, 5.33], "In22": [3.31, 1.23, 6.46], "In23": [7.97, 6.91, 8.44], "In25": [9.52, 10.63, 2.12], "In26": [3.77, 3.42, 0.84], "In27": [8.73, 3.61, 8.09], "In28": [1.55, 9.47, 7.83], "In29": [0.09, 3.37, 5.63], "In30": [5.7, 8.98, 1.97], "In32": [1.62, 3.01, 8.93], "In33": [6.42, 7.59, 4.87], "In34": [6.78, 1.05, 2.11], "In36": [4.69, 0.84, 10.08], "In37": [8.63, 7.38, 1.7], "In38": [6.94, 1.11, 8.07], "In39": [2.09, 6.26, -0.2], "In41": [0.56, 5.95, 7.48], "In42": [3.34, 9.27, 10.7], "O43": [2.63, 5.03, 1.43], "O44": [6.55, 9.6, 5.89], "O46": [1.56, 1.33, 7.49], "O47": [2.29, 1.89, 1.28], "O48": [1.48, 8.2, 10.85], "O49": [3.69, 5.86, 9.63], "O51": [5.38, 4.86, 0.93], "O53": [3.43, 8.69, 8.63], "O54": [11.39, 6.46, 1.11], "O56": [8.32, 5.38, 1.08], "O59": [8.22, 7.63, 6.31], "O61": [3.51, 2.93, 9.83], "O62": [9.6, 6.23, 3.26], "O63": [8.0, 11.28, 0.61], "O64": [2.23, 12.31, 3.83], "O65": [4.4, 5.03, 4.08], "O66": [0.76, 4.94, 9.61], "O67": [2.01, 7.23, 3.24], "O68": [10.72, 0.75, 1.28], "O69": [7.01, 8.03, 0.41], "O71": [11.04, 5.54, 5.4], "O72": [10.76, 3.81, 1.83], "O73": [9.93, 2.37, 6.94], "O74": [2.96, -0.19, 9.97], "O75": [0.31, 7.84, 8.17], "O76": [3.74, 10.61, 6.13], "O77": [8.78, 0.83, 9.04], "O78": [8.02, 2.61, 1.47], "O79": [4.72, 7.94, 3.54], "O81": [4.23, 7.64, 0.83], "O82": [4.93, 1.63, 1.23], "O83": [0.24, 1.79, 9.92], "O84": [9.3, 5.46, 7.5], "O86": [4.05, 2.72, 5.37], "O88": [7.85, 0.34, 6.35], "O89": [4.67, 4.8, 6.97], "O90": [4.8, 1.5, 7.92], "O92": [7.41, 8.41, 3.11], "O93": [9.95, 8.92, 0.94], "O94": [2.42, 6.47, 6.38], "O95": [9.13, 3.66, 4.63], "O96": [10.8, 1.44, 4.42], "O97": [4.77, 7.76, 6.2], "O100": [6.65, 2.0, 4.27], "O101": [7.04, 5.55, 4.81], "O103": [1.51, 4.02, 7.1], "C105": [2.45, 9.94, 5.91]}}, {"charge": "−1", "unpaired_electrons": 1, "carriers": "on or beside the defect", "formation_energy_in_r2scan_ev": 8.7, "correction_included_in_hse06_ev": 0.04, "bonds_of_the_added_C": "In at 2.12, In at 2.12, In at 2.13 Å", "atoms_with_most_spin": [{"atom": "C105", "spin": 0.82}], "unpaired_electrons_tried_in_either_method": [1], "starts": {"HSE06": 1, "r²SCAN": 19}, "largest_force_ev_per_angstrom": 0.023, "relaxed_positions_of_atoms_that_moved_over_0.15_angstrom": {"In1": [8.7, 1.59, 4.98], "In2": [5.18, 3.61, 8.54], "In5": [0.83, 2.19, 2.74], "In6": [8.86, 4.17, 2.68], "In7": [9.29, 1.59, -0.11], "In10": [3.0, 8.07, 4.96], "In13": [4.02, 6.21, 2.47], "In14": [6.25, 11.21, 4.8], "In15": [0.7, 11.0, 4.78], "In17": [8.63, 9.59, 6.71], "In18": [0.61, 5.58, 3.12], "In19": [5.85, 3.79, 5.22], "In20": [9.03, 5.81, 5.36], "In22": [3.35, 1.07, 6.46], "In25": [9.47, 10.62, 2.07], "In26": [3.76, 3.41, 0.87], "In27": [8.76, 3.45, 8.12], "In28": [1.57, 9.46, 7.85], "In29": [0.09, 3.34, 5.6], "In30": [5.71, 8.98, 1.95], "In32": [1.65, 2.97, 8.91], "In33": [6.45, 7.54, 4.84], "In34": [6.76, 1.06, 2.16], "In36": [4.71, 0.83, 10.12], "In37": [8.65, 7.36, 1.67], "In38": [6.85, 1.1, 8.01], "In39": [2.09, 6.25, -0.21], "In41": [0.55, 5.92, 7.48], "O43": [2.61, 5.03, 1.43], "O44": [6.76, 9.42, 5.79], "O46": [1.58, 1.28, 7.49], "O47": [2.28, 1.88, 1.26], "O49": [3.68, 5.91, 9.62], "O51": [5.36, 4.88, 0.95], "O53": [3.48, 8.75, 8.59], "O54": [11.37, 6.47, 1.13], "O56": [8.31, 5.37, 1.08], "O57": [10.38, 10.58, 6.43], "O59": [8.33, 7.5, 6.4], "O61": [3.49, 3.0, 9.87], "O62": [9.58, 6.2, 3.27], "O63": [7.98, 11.28, 0.57], "O64": [2.18, 12.27, 3.79], "O65": [4.37, 4.99, 4.07], "O66": [0.78, 4.92, 9.63], "O67": [2.01, 7.23, 3.23], "O68": [10.7, 0.74, 1.25], "O71": [11.06, 5.52, 5.38], "O72": [10.76, 3.82, 1.82], "O73": [9.95, 2.31, 6.87], "O74": [2.96, -0.18, 9.98], "O75": [0.34, 7.81, 8.18], "O76": [4.59, 10.93, 6.01], "O78": [8.0, 2.6, 1.48], "O79": [4.72, 7.92, 3.53], "O81": [4.23, 7.65, 0.83], "O82": [4.91, 1.63, 1.25], "O83": [0.23, 1.78, 9.89], "O84": [9.35, 5.31, 7.53], "O86": [4.02, 2.7, 5.45], "O88": [7.78, 0.32, 6.34], "O89": [4.69, 4.83, 6.98], "O90": [4.73, 1.56, 8.03], "O92": [7.41, 8.35, 3.06], "O93": [9.93, 8.91, 0.89], "O94": [2.43, 6.46, 6.38], "O95": [9.12, 3.63, 4.62], "O96": [10.74, 1.43, 4.35], "O97": [4.78, 7.77, 6.16], "O100": [6.64, 2.02, 4.24], "O101": [7.03, 5.51, 4.8], "O103": [1.49, 4.0, 7.1], "C105": [2.09, 9.79, 5.83]}}, {"charge": "−2", "unpaired_electrons": 0, "formation_energy_in_r2scan_ev": 10.35, "correction_included_in_hse06_ev": 0.2, "bonds_of_the_added_C": "In at 2.13, In at 2.15, In at 2.18, In at 2.22 Å", "unpaired_electrons_tried_in_either_method": [0], "starts": {"HSE06": 1, "r²SCAN": 12}, "largest_force_ev_per_angstrom": 0.02, "relaxed_positions_of_atoms_that_moved_over_0.15_angstrom": {"In8": [4.26, 9.95, 7.12], "In10": [2.85, 7.87, 5.1], "In12": [3.53, 0.31, 2.31], "In13": [3.9, 6.45, 2.45], "In14": [6.6, 10.98, 4.68], "In15": [0.91, 11.0, 4.86], "In18": [0.54, 5.63, 3.23], "In22": [3.5, 1.33, 5.74], "In23": [7.97, 6.58, 8.56], "In24": [6.74, 9.42, 9.84], "In28": [1.25, 9.25, 7.59], "In29": [0.36, 3.13, 5.73], "In31": [4.27, 6.85, 7.83], "In32": [2.23, 2.25, 8.49], "In35": [3.03, 4.69, 5.71], "In40": [5.5, 6.45, 10.69], "In41": [0.58, 5.73, 7.73], "O44": [7.21, 9.14, 5.18], "O45": [5.67, 10.82, 8.64], "O46": [1.56, 1.3, 6.64], "O47": [2.2, 1.87, 1.33], "O53": [3.32, 8.7, 8.62], "O54": [11.01, 6.63, 1.35], "O59": [8.15, 7.23, 6.57], "O62": [9.55, 6.19, 3.52], "O64": [2.47, 12.22, 3.87], "O65": [3.93, 6.08, 4.46], "O75": [-0.01, 7.71, 8.05], "O76": [5.16, 11.53, 6.03], "O83": [0.5, 1.7, 9.48], "O86": [4.14, 3.12, 4.93], "O90": [4.22, 1.98, 7.71], "O92": [8.1, 8.93, 2.55], "O94": [2.42, 6.52, 6.77], "O97": [4.85, 8.08, 6.22], "O98": [6.05, 7.58, 8.87], "O103": [1.73, 3.9, 7.25], "C105": [2.41, 9.82, 5.9]}}]}